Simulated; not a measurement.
{"formula": "Sr4Pd2Bi5", "space_group": "P2/m", "property": "Bader charges", "method": {"name": "r²SCAN+rVV10, with Bader's analysis of the density", "program": "our DFT code", "known_error": "In our tests on over 100 crystals, our DFT code's and VASP's mean charges of an element differed by 0.01 e in the median, and by about 0.3 e at most, in perchlorates, where our DFT code's match a calculation with all the electrons."}, "notes": ["Sites are numbered by element in the order of the structure's list, and are given only where an element's atoms differ by 0.05 e or more.", "A Bader charge is not an oxidation state: in a salt it's usually smaller, and in an alloy it also counts how the atoms share the space.", "Our own script averages the atoms' charges, and gives any maximum of the density on a bond between two like atoms of a non-metal or metalloid to those atoms.", "Electrons between the atoms, as in an electride, count as an atom's unless the density has a maximum there.", "The values leave out spin–orbit coupling."], "structure": {"cell": {"a": 7.839, "b": 4.672, "c": 9.407, "beta": 91.42}, "sites": [["Sr", "2m", 0.2597, 0, 0.5949], ["Sr", "2m", 0.2817, 0, 0.1349], ["Pd", "2n", 0.4221, 0.5, 0.3696], ["Bi", "1b", 0, 0.5, 0], ["Bi", "2n", 0.0767, 0.5, 0.3438], ["Bi", "2n", 0.3788, 0.5, 0.8641]], "relaxed_in": "r²SCAN+rVV10", "starting_structure": "a calculated one from the Alexandria database"}, "values": {"mean_charges_e": {"Sr": 1.39, "Pd": -0.92, "Bi": -0.75}, "charges_of_unlike_sites_e": {"Bi1": -0.61, "Bi2": -0.79, "Bi3": -0.77}, "mean_basin_volumes_Å3": {"Sr": 20.8, "Pd": 29.1, "Bi": 40.6}}, "ground_state": {"method": "r²SCAN+rVV10", "program": "our DFT code", "energy_above_hull_meV_per_atom": 82, "magnetic_order": "none"}, "run_times": {"this_property": ["Our DFT code, r²SCAN+rVV10 single point with Bader charges (11 atoms, 256 k-points): 20 s on 16 vCPUs (AMD EPYC)."]}}